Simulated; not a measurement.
{"material": "amorphous SiO₂/largely crystalline HfO₂ with an oxide layer of 75% Th and 25% Mo", "family": "dipole layers between amorphous silica and largely crystalline hafnia", "design": {"dopant": "Mo", "codopant": "Th", "share": 75}, "added_cations_1e14_per_cm2": {"Mo": 1.81, "Th": 5.44}, "method": "Learned potentials made this structure. NEP89 quenched the two films, and PET-MAD relaxed them, and then, with every mass set to 25 u, melted the middle of the stack at 5000 K, held it at 3200 K for 4.5 ps, cooled it to 1400 K in 9 ps and then to 100 K, and relaxed it. r²SCAN at 500 eV (PAW, Γ point, dipole correction) then relaxed it for up to 12 steps, towards 0.12 eV/Å. Atoms tagged 0 stayed where the potentials put them, and those tagged 2 moved as one body. The undoped stacks' and crystalline oxides' values were calculated beforehand in the DFT code, with the same PAW files. A threshold shift is the vacuum step of a blank, which is the same stack with a layer of HfO₂, less this stack's.", "check_against_measurements": "This method missed its check: for six elements, differences between mean shifts were 0.32 V off, where 0.25 was allowed and predicting no change gives 0.44. That supports a large change's direction, and not its size. The other quantities are unchecked. No measured shift was compared for Mo. No measured shift was compared for Th.", "limits": "There is no silicon channel, gate metal or fixed charge, and the layer was put at the interface by hand. The potentials have no explicit long-range electrostatics. PET-MAD's energies favour large dipoles more than r²SCAN's do, so it probably exaggerates differences between layers. The slab's free faces can set its gap. The melt's height is fixed by an assumed volume for each oxide, which the added thickness mostly repeats.", "note": "This is one small glass. Its step scatters from glass to glass by 0.6 to 1.2 V, depending on the layer, so only the mean of many is a prediction. A state's shares are as the DFT code divides it among the atoms, and another division would give other shares.", "zero_of_the_shifts": "The blank only adds HfO₂ to HfO₂, which should shift nothing, yet its vacuum step lies 0.26 ± 0.05 V from that of the stack with no layer, for an unknown cause. So the zero of these shifts is unsure by about that much, and those from the blank were mostly more negative than the measured ones.", "threshold_shift_of_all_cells_V": {"mean": -0.302, "standard_error": 0.068, "cells": 125, "mean_from_the_stack_with_no_layer": -0.033}, "r2SCAN": {"vacuum_step_hafnia_less_silica_eV": -1.624, "slab_gap_eV": 3.381, "highest_filled_state_shares": {"O": 0.95, "Si": 0.01, "Hf": 0.01, "Th": 0.03, "Mo": 0.0}, "lowest_empty_state_shares": {"O": 0.39, "Si": 0.0, "Hf": 0.01, "Th": 0.08, "Mo": 0.52}, "threshold_shift_V": 0.08, "largest_force_left_eV_per_angstrom": 0.094, "dopants": {"Mo": {"effective_coordination_number": 3.89, "oxygen_bond_angstrom": 1.77, "share_of_its_oxygens_on_Si": 0.12, "share_of_its_oxygens_on_Hf": 0.12}, "Th": {"effective_coordination_number": 6.28, "oxygen_bond_angstrom": 2.378, "share_of_its_oxygens_on_Si": 0.34, "share_of_its_oxygens_on_Hf": 0.59}}, "Si_O_Si_bridges": 39, "oxygens_on_one_Si": 18, "O_O_bonds": 0}, "structure_from_the_learned_potentials": {"cell_angstrom": [10.5, 10.5, 30.0], "elements": "O Si Si Si O O O Si O O O O O O O Si O O Si Si O O Si O O Si O O Si O Si O Si O Si O O O Si O O O O O Si Si O O O Si O O O O Si O O Si O O O O O Si O Si O Si Si Si O O O O O Hf O Hf O O Hf Hf Hf Hf Hf O O O Hf O O O O Hf O Hf O O O O O O O O O O O O O Hf O Hf Hf O Hf Hf O O O O Hf Hf O O O Hf O O Hf O Hf Hf Hf O O O Hf O O O O Hf O O Th O O O O O Mo O O Th Th O O O Th Mo Th O O O O O O O O Th", "tags": "11101010011010101100010010001110100001111110111101101010100001010011101011112111111121212122222122121222122212212221111121112221112222112212212111111111111111111111111111", "positions_angstrom": [[4.373, 9.827, 16.528], [7.294, 9.274, 10.474], [3.818, 10.242, 14.992], [6.634, 8.382, 7.508], [9.388, 1.594, 12.353], [3.826, 2.789, 8.823], [8.369, 8.134, 10.818], [9.465, 2.589, 8.275], [0.504, 2.255, 7.812], [7.105, 2.25, 11.355], [2.804, 9.12, 14.421], [0.215, 10.23, 7.769], [6.18, 9.287, 11.665], [9.564, 5.928, 6.088], [8.198, 0.105, 10.455], [0.152, 10.073, 6.134], [3.697, 7.047, 15.923], [10.058, 5.352, 14.79], [8.408, 1.641, 5.839], [4.251, 2.934, 7.283], [5.741, 6.997, 7.51], [7.281, 8.767, 14.104], [5.97, 5.375, 7.43], [7.142, 5.053, 6.367], [7.056, 5.938, 11.139], [5.689, 0.572, 6.101], [8.088, 7.968, 6.964], [10.138, 7.206, 8.398], [3.16, 2.132, 10.176], [4.403, 6.174, 10.029], [5.78, 5.28, 10.298], [8.391, 1.663, 7.473], [5.544, 2.478, 11.602], [6.766, 9.087, 8.95], [2.854, 0.858, 6.146], [1.548, 0.157, 5.474], [4.211, 0.313, 5.431], [1.783, 1.216, 9.893], [0.542, 6.603, 9.658], [9.479, 7.688, 15.502], [5.293, 4.015, 11.139], [1.656, 1.065, 13.021], [2.712, 3.079, 11.422], [4.683, 4.481, 6.984], [9.97, 6.884, 14.154], [5.912, 8.994, 13.265], [5.079, 7.579, 13.508], [9.312, 2.381, 9.863], [3.076, 2.492, 6.221], [0.853, 4.561, 15.292], [1.759, 7.62, 10.211], [6.43, 4.784, 8.866], [9.869, 6.095, 10.709], [9.149, 4.119, 7.879], [8.512, 6.657, 11.398], [2.651, 0.53, 7.757], [5.069, 10.203, 13.93], [9.586, 7.378, 6.865], [9.504, 0.503, 5.44], [8.792, 3.213, 5.44], [6.974, 1.133, 5.25], [4.55, 1.45, 10.796], [6.045, 9.573, 6.595], [8.49, 1.576, 10.985], [5.433, 1.809, 7.137], [8.686, 4.574, 6.385], [0.767, 9.527, 19.697], [1.572, 9.27, 18.304], [2.815, 6.314, 10.557], [1.196, 0.878, 8.39], [1.702, 5.38, 9.673], [10.424, 8.464, 5.968], [8.354, 2.871, 20.926], [2.929, 1.026, 19.912], [10.066, 2.696, 18.943], [10.099, 6.458, 17.306], [10.05, 1.233, 22.935], [3.036, 3.094, 20.486], [6.05, 8.092, 19.004], [3.432, 3.12, 18.432], [4.593, 7.966, 17.458], [10.323, 3.904, 20.51], [10.104, 7.85, 20.163], [6.68, 9.111, 20.635], [6.55, 5.012, 24.323], [1.167, 2.533, 21.156], [4.802, 8.964, 24.688], [4.828, 2.423, 21.18], [4.802, 7.596, 23.217], [3.468, 6.466, 18.496], [3.046, 3.761, 22.738], [6.55, 6.479, 22.929], [10.054, 3.761, 22.74], [10.05, 5.01, 24.326], [3.048, 1.232, 22.932], [8.21, 1.508, 19.031], [4.797, 3.714, 24.688], [1.303, 8.96, 24.689], [4.488, 7.824, 21.122], [10.049, 6.48, 22.933], [4.826, 4.91, 14.813], [1.302, 3.714, 24.7], [1.299, 0.903, 24.75], [8.3, 0.907, 24.749], [5.662, 5.83, 17.29], [8.297, 6.158, 24.747], [6.557, 3.759, 22.74], [4.801, 0.905, 24.742], [6.434, 2.532, 19.079], [4.801, 2.346, 23.216], [6.558, 9.009, 22.734], [3.251, 9.755, 20.734], [1.3, 7.595, 23.215], [1.299, 6.157, 24.747], [8.301, 7.597, 23.215], [2.935, 7.16, 13.961], [8.287, 5.711, 16.9], [8.896, 7.913, 18.339], [1.71, 0.053, 17.353], [10.063, 5.893, 19.403], [10.05, 10.257, 24.32], [3.176, 6.305, 20.442], [1.456, 7.451, 21.065], [1.783, 4.775, 20.307], [3.052, 6.481, 22.933], [6.553, 10.26, 24.319], [10.052, 9.01, 22.733], [5.471, 2.782, 16.497], [6.362, 3.785, 20.654], [8.308, 7.807, 21.068], [1.3, 2.348, 23.224], [8.302, 2.35, 23.222], [3.049, 10.257, 24.319], [8.305, 3.715, 24.699], [7.338, 1.095, 14.923], [0.853, 2.982, 15.012], [3.049, 5.009, 24.324], [6.554, 1.231, 22.93], [2.271, 5.076, 14.688], [4.802, 6.157, 24.75], [8.304, 8.964, 24.69], [7.26, 6.544, 18.408], [3.05, 9.009, 22.732], [8.418, 2.681, 16.919], [3.116, 2.97, 13.573], [7.396, 3.989, 14.644], [7.967, 0.01, 20.268], [6.819, 0.415, 17.693], [6.498, 7.994, 16.518], [10.075, 0.39, 15.074], [0.039, 0.492, 13.301], [9.401, 0.353, 17.71], [0.996, 7.892, 17.703], [8.097, 9.622, 16.176], [0.396, 1.737, 16.982], [10.36, 9.475, 12.614], [0.933, 7.284, 13.724], [2.955, 6.209, 12.158], [6.516, 6.248, 14.954], [7.103, 2.638, 15.718], [4.728, 1.14, 18.229], [4.487, 4.813, 20.555], [5.162, 2.447, 13.159], [8.763, 6.668, 13.038], [0.957, 4.863, 16.905], [5.092, 10.323, 20.33], [7.249, 5.349, 19.905], [3.163, 9.005, 18.815], [3.299, 1.278, 15.154], [3.738, 4.808, 16.847]]}, "structure_after_r2SCAN": {"cell_angstrom": [10.5, 10.5, 30.0], "elements": "O Si Si Si O O O Si O O O O O O O Si O O Si Si O O Si O O Si O O Si O Si O Si O Si O O O Si O O O O O Si Si O O O Si O O O O Si O O Si O O O O O Si O Si O Si Si Si O O O O O Hf O Hf O O Hf Hf Hf Hf Hf O O O Hf O O O O Hf O Hf O O O O O O O O O O O O O Hf O Hf Hf O Hf Hf O O O O Hf Hf O O O Hf O O Hf O Hf Hf Hf O O O Hf O O O O Hf O O Th O O O O O Mo O O Th Th O O O Th Mo Th O O O O O O O O Th", "tags": "11101010011010101100010010001110100001111110111101101010100001010011101011112111111121212122222122121222122212212221111121112221112222112212212111111111111111111111111111", "positions_angstrom": [[4.042, 9.612, 16.181], [7.278, 9.266, 10.455], [3.492, 10.109, 14.688], [6.634, 8.382, 7.508], [9.304, 1.658, 12.348], [3.826, 2.789, 8.823], [8.332, 8.11, 10.797], [9.465, 2.589, 8.275], [0.504, 2.255, 7.812], [7.035, 2.236, 11.289], [2.454, 9.026, 14.106], [0.215, 10.23, 7.769], [6.034, 9.259, 11.49], [9.564, 5.928, 6.088], [8.188, 0.088, 10.493], [0.152, 10.073, 6.134], [3.421, 6.918, 15.632], [9.808, 5.376, 14.771], [8.408, 1.641, 5.839], [4.251, 2.934, 7.283], [5.741, 6.997, 7.51], [6.933, 8.584, 13.901], [5.97, 5.375, 7.43], [7.142, 5.053, 6.367], [6.865, 5.995, 11.064], [5.689, 0.572, 6.101], [8.088, 7.968, 6.964], [10.138, 7.206, 8.398], [3.123, 2.121, 10.15], [4.246, 6.036, 9.954], [5.658, 5.229, 10.256], [8.391, 1.663, 7.473], [5.496, 2.449, 11.624], [6.766, 9.087, 8.95], [2.854, 0.858, 6.146], [1.548, 0.157, 5.474], [4.211, 0.313, 5.431], [1.771, 1.179, 9.888], [0.437, 6.491, 9.64], [9.157, 7.682, 15.244], [5.237, 3.983, 11.158], [1.551, 1.081, 12.892], [2.63, 3.132, 11.312], [4.683, 4.481, 6.984], [9.73, 6.845, 13.973], [5.611, 8.893, 13.024], [4.738, 7.504, 13.192], [9.285, 2.374, 9.855], [3.076, 2.492, 6.221], [0.54, 4.426, 15.177], [1.661, 7.434, 10.279], [6.43, 4.784, 8.866], [9.704, 5.976, 10.613], [9.149, 4.119, 7.879], [8.365, 6.597, 11.283], [2.651, 0.53, 7.757], [4.742, 10.115, 13.632], [9.586, 7.378, 6.865], [9.504, 0.503, 5.44], [8.792, 3.213, 5.44], [6.974, 1.133, 5.25], [4.465, 1.435, 10.844], [6.045, 9.573, 6.595], [8.441, 1.582, 10.97], [5.433, 1.809, 7.137], [8.686, 4.574, 6.385], [0.435, 9.356, 19.28], [1.181, 9.107, 17.835], [2.668, 6.079, 10.501], [1.196, 0.878, 8.39], [1.546, 5.236, 9.554], [10.424, 8.464, 5.968], [7.625, 2.591, 20.568], [2.28, 0.863, 19.491], [9.36, 2.737, 18.582], [9.701, 6.344, 16.957], [9.339, 1.015, 22.502], [2.333, 2.874, 20.028], [5.62, 7.904, 18.771], [2.641, 2.836, 17.914], [4.252, 7.804, 17.205], [9.641, 3.847, 20.158], [9.48, 7.885, 19.834], [6.128, 9.11, 20.261], [5.839, 4.794, 23.89], [0.456, 2.364, 20.729], [4.09, 8.746, 24.255], [4.114, 2.233, 20.765], [4.09, 7.378, 22.784], [2.916, 6.363, 18.142], [2.335, 3.543, 22.304], [5.839, 6.262, 22.496], [9.342, 3.543, 22.307], [9.338, 4.792, 23.893], [2.337, 1.014, 22.499], [7.609, 1.412, 18.674], [4.086, 3.497, 24.255], [0.592, 8.742, 24.256], [3.742, 7.603, 20.709], [9.338, 6.262, 22.5], [4.525, 4.808, 14.584], [0.591, 3.496, 24.267], [0.588, 0.685, 24.317], [7.589, 0.689, 24.316], [5.295, 5.75, 17.176], [7.585, 5.94, 24.314], [5.846, 3.541, 22.307], [4.09, 0.687, 24.309], [5.755, 2.365, 18.664], [4.089, 2.128, 22.783], [5.846, 8.791, 22.301], [2.596, 9.588, 20.316], [0.588, 7.377, 22.781], [0.588, 5.939, 24.314], [7.59, 7.379, 22.782], [2.686, 7.039, 13.741], [7.846, 5.683, 16.623], [8.527, 7.948, 17.978], [1.319, -0.076, 16.936], [9.355, 5.892, 19.055], [9.339, 10.039, 23.887], [2.496, 6.104, 20.034], [0.749, 7.246, 20.669], [1.074, 4.599, 19.875], [2.341, 6.263, 22.5], [5.841, 10.043, 23.886], [9.341, 8.792, 22.3], [4.997, 2.651, 16.119], [5.681, 3.581, 20.237], [7.623, 7.608, 20.619], [0.588, 2.13, 22.791], [7.591, 2.132, 22.788], [2.338, 10.039, 23.886], [7.594, 3.497, 24.265], [7.04, 0.942, 14.602], [0.479, 2.867, 14.836], [2.338, 4.792, 23.891], [5.842, 1.014, 22.496], [1.966, 4.924, 14.599], [4.091, 5.939, 24.317], [7.592, 8.746, 24.257], [6.965, 6.439, 18.28], [2.338, 8.791, 22.299], [7.72, 2.565, 16.599], [2.965, 2.95, 13.455], [7.145, 3.947, 14.32], [7.563, -0.152, 19.927], [6.296, 0.159, 17.475], [6.164, 7.872, 16.284], [9.849, 0.338, 14.938], [-0.066, 0.485, 13.223], [8.96, 0.356, 17.47], [0.636, 7.754, 17.191], [7.71, 9.542, 15.955], [0.051, 1.709, 16.86], [10.213, 9.501, 12.475], [0.679, 7.139, 13.462], [2.769, 5.841, 12.088], [6.254, 6.17, 14.728], [6.604, 2.536, 15.234], [4.132, 0.941, 17.734], [3.799, 4.58, 20.006], [5.127, 2.408, 13.192], [8.53, 6.523, 12.914], [0.541, 4.662, 16.794], [4.46, 10.16, 19.961], [6.771, 5.067, 19.632], [2.76, 8.903, 18.369], [3.07, 1.149, 15.012], [3.447, 4.686, 16.666]]}, "run_times": ["melt and quench of 2 cells with the learned potential PET-MAD, 64 runs (170 atoms): 2,316 to 6,025 s each on 4 vCPUs (AMD EPYC, Intel Xeon).", "r²SCAN relaxation, 127 runs (170 atoms): 137 to 1,621 s each on 16 vCPUs (AMD EPYC, Intel Xeon).", "HSE06 single point, 4 runs (170 atoms): 528 to 2,302 s each on 16 vCPUs (AMD EPYC, Intel Xeon)."]}